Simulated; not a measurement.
{"formula": "HoB12H12", "space_group": "C2/c", "property": "refractive index and optical absorption", "method": {"name": "r²SCAN by independent particles, moved to HSE06's gap, without excitons, local fields, phonons or spin–orbit coupling", "program": "our DFT code", "known_error": "We have no test on magnets or with 4f electrons held in the core, and in our tests on 54 other crystals with direct gaps over 1.2 eV, it missed the refractive index measured below the gap by 3% on average."}, "notes": ["The onsets share the error of HSE06's gap. We have no test on such magnets, and in our tests on 44 magnetic insulators of 3d metals HSE06 missed the measured gap by 0.7 eV on average.", "Coordinates of k are in the reciprocal axes of the conventional cell.", "The remaining notes are on the crystal's structure and ground state.", "Ho is calculated as trivalent, with its 4f electrons held in the core, so their moment and levels are left out. Its PAW file is pslibrary's, regenerated with an added f projector that was set by agreement with VASP.", "r²SCAN can choose the wrong magnetic order, or give one to a crystal that really has none."], "caution": "Some of these results are doubtful; see the notes after them.", "structure": {"cell": {"a": 6.629, "b": 12.288, "c": 12.498, "beta": 91.55}, "sites": [["Ho", "4e", 0, 0.1937, 0.25], ["B", "8f", 0.0423, 0.1382, 0.8858], ["B", "8f", 0.0877, 0.0223, 0.8046], ["B", "8f", 0.0893, 0.2549, 0.8046], ["B", "8f", 0.1598, 0.2099, 0.6761], ["B", "8f", 0.1632, 0.0659, 0.6747], ["B", "8f", 0.2397, 0.1382, 0.7929], ["H", "8f", 0.0752, 0.1388, -0.0203], ["H", "8f", 0.0891, 0.3594, 0.1722], ["H", "8f", 0.1629, 0.3363, 0.8427], ["H", "8f", 0.1547, 0.0588, 0.3475], ["H", "8f", 0.2207, 0.4836, 0.3771], ["H", "8f", 0.2213, 0.2412, 0.3796]], "relaxed_in": "r²SCAN", "starting_structure": "a guess, made by putting other elements into another crystal's structure, and relaxing or resizing it with learned potentials"}, "values": {"refractive_index_at_long_wavelengths": 1.96, "electronic_permittivity": 3.85, "refractive_index_at_589_nm": 1.84, "refractive_index_at_589_nm_by_polarisation": {"at 7° from c": 1.68, "nearly perpendicular to the bc plane": 1.86, "along b": 1.98}, "birefringence_at_long_wavelengths": 0.055, "birefringence_at_589_nm": 0.297, "abbe_number": null, "onset_of_direct_absorption_at_1_per_μm_eV": 1.63, "onset_above_band_gap_eV": 0.19, "onset_of_direct_absorption_at_10_per_μm_eV": 3.63, "direct_absorption_at_589_nm_per_μm": 5.1, "efficiency_of_an_ideal_solar_cell_0.5_μm_thick_by_direct_absorption_percent": 24.5}, "ground_state": {"method": "r²SCAN", "program": "our DFT code", "energy_above_hull_meV_per_atom": 0, "magnetic_order_without_4f_moments": "antiferromagnetic"}, "notes_on_the_results": {"notes": ["Every transition is moved up by 0.48 eV, which makes the least direct gap 1.60 eV, as in HSE06. The band gap in HSE06 is 1.44 eV, and without phonons nothing is absorbed between the two.", "The transition across r²SCAN's least direct gap, at a point near k = (0.44, 0, −0.44), is weak: its Kane energy 2|p|²/m is 0.03 eV, as a mean over polarisations. No transition at that point up to 3.0 eV higher has a mean Kane energy of 1 eV.", "Some polarisation reaches 1 per μm at 1.60 eV, and at 1.69 eV all of them do, a spread of 0.09 eV. The first polarisation lies at 15° from a and the last nearly perpendicular to the ab plane, 84° apart.", "Up to 9 eV, the mean ε₂, smoothed by 0.1 eV, has 6 peaks, of which the lowest in energy and the most prominent are 1.5 at 1.8 eV, 1.1 at 3.7 eV, 4.5 at 6.8 eV and 4.6 at 7.3 eV.", "Light of 589 nm lies above the direct gap, so the index there is the real part of a complex one, which we haven't tested and which can change fast with the wavelength. The mean index rises by 0.1754 from 656 to 486 nm, for an Abbe number of 4.8, which doesn't count, since the crystal absorbs at or near those wavelengths.", "The mean indices, the absorption, its onsets and the efficiency are from n and k averaged over the three principal polarisations, whose permittivities are the eigenvalues of the complex tensor. The electronic permittivity is the mean of those eigenvalues in the static limit, and so needn't be the mean index squared. At 589 nm the three polarisations have indices of 1.68, 1.86 and 1.98, and coefficients 4πk/λ of 6.0, 3.5 and 5.7 per μm. The onsets that are given for single polarisations are for linear ones, which needn't be these. Where the polarisations differ much, a real film or powder can be far from their mean, depending on its grains' size and orientation.", "Sunlight (AM1.5G) offers 31.3 mA/cm² above the band gap of 1.44 eV, of which a film 500 nm thick on a mirror, with no reflection at its front, absorbs 23.5 by direct transitions. With only the radiative loss of a perfect absorber with that gap, a film's efficiency would be 24.5%.", "In a magnet one shift for all transitions is crude, and those within an ion's own shell, which colour many such crystals, are missing. Local fields would lower the index and the absorption most for light polarised perpendicular to its layers. In our tests on four layered semiconductors, that index less the one within the layers was 0.2 to 0.6 too high, so a large birefringence may be half the real one, and a small one many times too small or of the wrong sign. The 4f electrons of Ho are held in the core, so every transition from or to them is missing, and the real crystal can absorb light below these onsets.", "The remaining notes are on the crystal's structure and ground state.", "The crystal's relaxation moved far from the starting structure.", "Where a spin is spread over several atoms, as here, the gap in r²SCAN was typically about half of HSE06's in our tests."]}, "run_times": {"this_property": ["Our DFT code, HSE06 single point with band energies (50 atoms, 24 k-points, bands at 7 k-points, spin-polarised): 9.7 min on 32 vCPUs (Intel Xeon).", "Our DFT code, r²SCAN single point with independent-particle optics (50 atoms, 108 k-points, 192 bands, k·p interpolation between the k-points, spin-polarised): 5.3 min on 16 vCPUs (Intel Xeon).", "Our DFT code, r²SCAN single point with independent-particle optics (50 atoms, 108 k-points, 1 k-point for the optics, 70 empty bands, spin-polarised): 43 s on 16 vCPUs (AMD EPYC).", "Together these used 6.8 vCPU-hours."]}}